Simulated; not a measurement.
{"formula": "RhZn2", "space_group": "Fddd", "property": "optical response and colour of a metal", "method": {"name": "r²SCAN", "program": "dft", "known_error": "In our tests on 21 metals, its reflectance near 633 nm missed the measured one by 4 percentage points in the median, but by 19 to 28 in copper, TiN and AuAl₂, and in an earlier test by 38 in VN."}, "notes": ["The spectrum is that of independent particles, without local fields or spin–orbit coupling. The free electrons' damping isn't calculated, but taken as 0.1 eV. The transitions between bands are smeared by 0.1 eV, and their lifetimes, which would smooth peaks and dips, are left out.", "A reflectance is a flat surface's at normal incidence, and the colour is that of its mirror reflection in daylight. They and ε are means over polarisations. The film is free-standing and has that mean ε, and the sunlight is AM1.5G. The sphere is far smaller than the wavelength, and a value for a range is a mean over photon energy.", "The lowest plasmon is taken as the first energy at which ε₁ rises through zero with an ε₂ under 2, or under 5 if that zero is sharp. The strongest peak of energy loss can lie far higher. Over 8 eV ε₁ often grazes zero, so the plasmon can be many eV wide, and another zero could have counted. Its energy hasn't been tested against measurement."], "caution": "The crystal's structure or ground state is in some doubt; see the notes after the results.", "structure": {"origin_choice": 2, "cell": {"a": 4.584, "b": 7.859, "c": 9.035}, "sites": [["Rh", "8a", 0.125, 0.125, 0.125], ["Zn", "16f", 0.125, 0.4557, 0.125]], "relaxed_in": "r²SCAN", "starting_structure": "a calculated one from the Alexandria database"}, "values": {"unscreened_plasma_energy_of_free_electrons_eV": 5.14, "least_unscreened_plasma_energy_over_polarisations_eV": 3.89, "polarisation_of_plasmon_and_onset": "along a", "lowest_plasmon_eV": 15.34, "interband_onset_eV": null, "reflectance_percent": {"450 nm": 48, "550 nm": 55, "633 nm": 56, "650 nm": 55}, "permittivity_at_633_nm": {"ε1": 0.48, "ε2": 22}, "interband_ε2": {"0.5 eV": 34, "0.75 eV": 25, "1 eV": 22, "1.25 eV": 20, "1.5 eV": 17, "2 eV": 21, "3 eV": 11, "5 eV": 9.6}, "colour_CIELAB": {"L*": 79, "a*": 0, "b*": 6, "C*": 6}, "sunlight_absorbed_by_an_opaque_piece_percent": 43, "daylight_through_a_10_nm_film_percent": 25, "width_of_hyperbolic_range_eV": 0.0, "absorption_of_a_small_sphere_in_water_um2_per_um3": {"400 to 700 nm": 18, "700 to 1350 nm": 6.0}, "mean_interband_ε2_from_800_to_2500_nm": 23}, "ground_state": {"method": "r²SCAN", "program": "dft", "energy_above_hull_meV_per_atom": 53, "magnetic_order": "none"}, "notes_on_the_results": {"notes": ["The free electrons' plasma energy is 5.14 eV (6.1 along a, 5.2 along b and 3.9 along c). The plasmon is given for light polarised along a, where the crystal conducts best. That polarisation's ε₁ first rises through zero at 3.60 eV, but with an ε₂ of 9.0 that is too damped to count as a plasmon. The lowest zero that is sharp, or has little loss, is the plasmon at 15.34 eV.", "Up to 8 eV, the mean ε₂ of the transitions between bands has a local peak of 12 at 4.2 eV. For light polarised along a, the ε₂ of the transitions between bands is already over 1 at 0.3 eV, the lowest energy that is looked at, so no onset is given. A clear window, in which it stays under 1 just above the plasmon, is looked for only where the plasmon lies under 5 eV.", "At 633 nm, by axis, ε is −3.7 + 18i along a, −2.1 + 22i along b and 7.2 + 25i along c. Depending on the polarisation, it reflects 56% along a, 57% along b and 53% along c, a contrast of 4 points.", "The absorption of a small sphere of it in water has no strong, clear peak between 0.5 and 5 eV, but rises to 55 μm² per μm³ by 5 eV. The sphere's plasmon needs ε₁ near −3.5 and a small ε₂.", "From 0.93 eV to 2.29 eV, ε₁ is negative for one polarisation and positive for another, and that is the widest of several such stretches. But to count as hyperbolic it has to be larger in size than ε₂ in both, and no such range is 0.05 eV wide. Within that stretch it comes nearest at 1.49 eV, where ε is −11 + 18i along a, 0.60 + 18i along b and 10 + 17i along c.", "The remaining notes are on the crystal's structure and ground state.", "The crystal lies 53 meV per atom above another structure of this formula, one from Alexandria in space group Cmcm."]}, "run_times": {"this_property": ["r²SCAN single point with independent-particle optics (6 atoms, 720 k-points, 180-point k-mesh for the optics, 78 bands, k·p interpolation between the k-points): 48 s on 4 vCPUs (Intel Xeon)."]}}